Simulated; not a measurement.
{"formula": "MgAg14Sb", "space_group": "Amm2", "property": "orbital make-up of the electronic states", "method": {"name": "r²SCAN, with Löwdin's projections of the states", "program": "our DFT code", "known_error": "In our tests on 61 crystals, our DFT code and VASP agreed within 0.05 eV on a centre and 1 point on a share nine times in ten, but another choice of orbitals often changes a share by 10 to 60% of itself, and typically moves a centre by 0.1 eV, or by 0.3 for an early metal's d and 0.7 for a metal's p."}, "notes": ["Our DFT code projects the states on free atoms' orbitals, made orthogonal by Löwdin's method, and our own script averages over energy, so counts and shares are approximate.", "A shell's centre is the mean energy of the middle 80% of its filled states, over all its element's atoms, and its marks are the means around their 10% and 90% points. Its count includes its share of the bonds, so a formally empty shell has one too.", "Energies are from the Fermi level, and states are counted down to −12 eV, or −17 for Sb 5s and Sb 5p. A shell may have gaps between its marks, so its centre is a mean and needn't be a level. Weight in a distant band can pull a mark far out, and the centre too.", "Densities of states are of both spins, and are converged to about 5%, except beside narrow peaks and in dips. Those at the Fermi level are averaged over about 0.1 eV, so beside a steep edge they take in its tail.", "These states are calculated without spin–orbit coupling, which would split Sb 5p."], "caution": "Some of these results are doubtful; see the notes after them.", "structure": {"cell": {"a": 9.571, "b": 5.878, "c": 10.169}, "sites": [["Mg", "2a", 0, 0, 0], ["Ag", "2b", 0.5, 0, 0.1663], ["Ag", "2b", 0.5, 0, 0.6659], ["Ag", "4c", 0.2523, 0, 0.8325], ["Ag", "4c", 0.255, 0, 0.33], ["Ag", "4d", 0, 0.2502, 0.2507], ["Ag", "4e", 0.5, 0.2501, 0.4152], ["Ag", "8f", 0.256, 0.2457, 0.0833], ["Sb", "2a", 0, 0, 0.5019]], "relaxed_in": "r²SCAN", "starting_structure": "a calculated one from the Alexandria database"}, "values": {"filled_shells": {"Ag 4d": {"electrons_per_atom": 9.9, "centre_eV": -4.82, "lower_mark_eV": -6.1, "upper_mark_eV": -3.5}, "Sb 5s": {"electrons_per_atom": 1.8, "centre_eV": -9.74, "lower_mark_eV": -11.1, "upper_mark_eV": -2.5}, "Sb 5p": {"electrons_per_atom": 4.0, "centre_eV": -3.89, "lower_mark_eV": -6.7, "upper_mark_eV": -0.8}}, "states_at_the_fermi_level_per_eV_per_atom": 0.25, "mean_states_per_eV_per_atom_in_ranges_from_the_fermi_level": {"−1.5 to 0 eV": 0.26, "−0.3 to 0 eV": 0.27, "0 to 0.3 eV": 0.24, "0 to 1.5 eV": 0.26}, "shares_at_the_fermi_level_percent": {"Ag 4d": 12, "Sb 5p": 11, "Sb 5s": 1, "the rest": 75}, "states_at_the_fermi_level_per_eV_per_atom_of_its_element": {"Ag 4d": 0.035, "Sb 5s": 0.047, "Sb 5p": 0.44}}, "ground_state": {"method": "r²SCAN", "program": "our DFT code", "energy_above_hull_meV_per_atom": 46, "magnetic_order": "none"}, "notes_on_the_results": {"notes": ["Within 1.5 eV of the Fermi level the density of states, per eV and atom and averaged over about 0.1 eV, is highest (0.34) at −0.45 eV. Within 1.5 eV of the Fermi level it is lowest (0.20) at −0.80 eV.", "The rest of the states lies in shells that aren't named, such as most elements' outer s, or in no orbital, as between the atoms. At the Fermi level it is so large that the named shells are a poor description. Most metals' empty p shells aren't projected on, so their neighbours' counts and shares take in part of that weight."]}, "run_times": {"this_property": ["Our DFT code, r²SCAN single point with density of states (16 atoms, 196 k-points, 1,183-point k-mesh for the density of states): 2.6 min on 16 vCPUs (Intel Xeon)."]}}